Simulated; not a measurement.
{"formula": "Ba3TaAs3O", "space_group": "Pnma", "property": "lattice thermal conductivity", "of": {"temperature_K": 600}, "method": {"name": "the phonons' Boltzmann equation with three-phonon, four-phonon and isotope scattering, and wave-like tunnelling between branches, on forces from r²SCAN+rVV10", "program": "The DFT code, phono3py 4.13 and FourPhonon 1.3, with our own scripts for the force constants", "known_error": "In our test of r²SCAN near 300 K on 44 crystals that are bonded in three dimensions, it lay typically 13% above single crystals' measured values and 50% above polycrystals', and one in ten was off by a factor of 2."}, "notes": ["The conductivity is a mean over directions, for the perfect lattice as it is at 0 K, whether or not that survives to this temperature.", "The force constants were fitted to the forces in 46 randomly displaced supercells, with Born charges found by perturbation theory with r²SCAN.", "The strongest bonds set the cubic forces' share, which says little of a loosely held atom.", "The carriers' medians are weighted by the heat that each mode carries, and that of the free path needn't be the product of the other two. These medians follow whichever modes still carry the heat, so more scattering can raise them.", "Branches are counted from the lowest at each wavevector.", "The phonons' mesh has 225 wavevectors, and a listed mode's share of the heat is that of all its equivalent wavevectors together. The modes nearest Γ also stand for the longer waves that the mesh misses, so their shares, and those of the lowest frequencies, depend on the mesh.", "Tunnelling between branches is in the conductivity, and is left out of the shares of the heat and of the medians.", "An element's sites are numbered in the order in which the structure lists them.", "Wavevectors q are in the reciprocal axes of the conventional cell.", "The values leave out spin–orbit coupling.", "The remaining notes are on the crystal's structure and ground state.", "The gap in r²SCAN+rVV10 is typically 20 to 30% too narrow, by our tests."], "structure": {"cell": {"a": 6.747, "b": 11.113, "c": 13.498}, "sites": [["Ba", "4c", 0.2228, 0.25, 0.1267], ["Ba", "8d", 0.2433, 0.546, 0.3681], ["Ta", "4c", 0.162, 0.25, 0.545], ["As", "4c", 0.2238, 0.25, 0.3656], ["As", "8d", 0.2355, 0.5558, 0.1169], ["O", "4c", 0.3864, 0.25, 0.9464]], "relaxed_in": "r²SCAN+rVV10", "starting_structure": "a measured one from the Crystallography Open Database"}, "values": {"conductivity_W_per_m_K": 1.0, "conductivity_by_axis_W_per_m_K": {"a": 1.3, "b": 1.1, "c": 0.72}, "isotopically_pure_conductivity_W_per_m_K": 1.1, "conductivity_in_100_nm_grains_W_per_m_K": 0.86, "conductivity_by_axis_within_one_100_nm_grain_W_per_m_K": {"a": 1.1, "b": 0.98, "c": 0.55}, "frequency_below_which_heat_is_carried_in_100_nm_grains_cm-1": {"50%": 38, "90%": 80}, "percent_of_heat_by_the_lowest_three_branches_in_100_nm_grains": 43, "lattice_thermal_diffusivity_mm2_per_s": 0.82, "isochoric_heat_capacity_MJ_per_m3_K": 1.28, "heat_carriers": {"median_free_path_nm": 11, "median_speed_km_per_s": 1.7, "median_lifetime_ps": 5.9, "percent_of_heat_capacity_that_carries_half_the_heat": 1.6}, "frequency_below_which_heat_is_carried_cm-1": {"50%": 31, "90%": 73}, "percent_of_heat_by_frequency_cm-1": {"0 to 10": 13, "10 to 20": 12, "20 to 30": 21, "30 to 40": 16, "40 to 50": 14, "50 to 60": 7, "60 to 70": 6, "70 to 80": 4, "80 to 90": 2, "90 to 100": 1, "over 100": 4}, "percent_of_heat_by_branch": {"1": 22, "2": 18, "3": 10, "4": 11, "5": 5, "6": 3, "7 to 96": 29}, "modes_that_carry_the_most_heat": [{"branch": 2, "at": "q = (0, 0, 1/5)", "equivalent_wavevectors": 2, "frequency_cm-1": 9, "speed_km_per_s": 1.7, "lifetime_ps": 170, "percent_of_heat": 3.3}, {"branch": 2, "at": "q = (1/9, 0, 0)", "equivalent_wavevectors": 2, "frequency_cm-1": 9, "speed_km_per_s": 1.7, "lifetime_ps": 120, "percent_of_heat": 2.8}, {"branch": 1, "at": "q = (0, 1/5, 1/5)", "equivalent_wavevectors": 4, "frequency_cm-1": 12, "speed_km_per_s": 1.6, "lifetime_ps": 59, "percent_of_heat": 2.0}, {"branch": 1, "at": "q = (1/9, 1/5, 0)", "equivalent_wavevectors": 4, "frequency_cm-1": 12, "speed_km_per_s": 1.7, "lifetime_ps": 47, "percent_of_heat": 1.8}, {"branch": 2, "at": "q = (0, 1/5, 0)", "equivalent_wavevectors": 2, "frequency_cm-1": 9, "speed_km_per_s": 1.6, "lifetime_ps": 77, "percent_of_heat": 1.8}, {"branch": 4, "at": "q = (1/9, 0, 1/5)", "equivalent_wavevectors": 4, "frequency_cm-1": 25, "speed_km_per_s": 3.3, "lifetime_ps": 13, "percent_of_heat": 1.8}, {"branch": 1, "at": "q = (0, 0, 1/5)", "equivalent_wavevectors": 2, "frequency_cm-1": 6, "speed_km_per_s": 1.2, "lifetime_ps": 170, "percent_of_heat": 1.7}, {"branch": 1, "at": "q = (1/9, 0, 0)", "equivalent_wavevectors": 2, "frequency_cm-1": 8, "speed_km_per_s": 1.4, "lifetime_ps": 100, "percent_of_heat": 1.6}], "heat_capacity_weighted_anharmonic_linewidth_percent_of_frequency": 3.1, "cubic_forces_at_classical_thermal_displacements_percent_of_harmonic": 25, "four_phonon_percent_of_heat_carrying_phonons_scattering": 10, "tunnelling_percent_of_conductivity": 15}, "ground_state": {"method": "r²SCAN+rVV10", "program": "dft", "energy_above_hull_meV_per_atom": 0, "magnetic_order": "none"}, "notes_on_the_results": {"notes": ["The conductivity would be 13% higher without four-phonon scattering, and 1% lower in the relaxation-time approximation.", "Our own correction for the longest sound waves, which phono3py's mesh samples poorly, gives 10% of the conductivity.", "The grains' walls are taken to scatter every phonon. The conductivity in grains includes 0.16 W/(m K) of tunnelling, which was calculated again with the walls' scattering added to the modes' widths. The values by axis within one grain include tunnelling.", "Tunnelling isn't calculated again for the mean values without four-phonon scattering and with one isotope of each element, but is held at 0.16 W/(m K).", "By the fitted force constants, the lowest optical mode at Γ is 16 cm⁻¹, moving the atoms mostly along b, with 45% of its kinetic energy on Ba (36% on Ba2), 34% on As (27% on As2) and 20% on Ta; and the lowest mode of the waves that double the cell, at q = (0, 0, 1/2), is 14 cm⁻¹, moving the atoms mostly along b, with 47% of its kinetic energy on Ba (34% on Ba2 and 14% on Ba1), 29% on As (21% on As2) and 22% on Ta. Under 40 cm⁻¹ the fit can be off by tens of cm⁻¹, and can hide a weak instability. A mode can be low because its atoms are heavy, so these shares needn't show which atom is held most loosely.", "A separate calculation of its harmonic spectrum, by frozen waves, found no imaginary mode at its own wavevectors."]}, "run_times": {"this_property": ["Drawing of randomly displaced supercells: 2 s on 4 vCPUs (Intel Xeon).", "r²SCAN+rVV10 single point, 50 runs: from 22 s (128 atoms, 1 k-point) to 2.7 min (160 atoms, 2×2×2 k-mesh) on 16 vCPUs (AMD EPYC), summing to 41 min.", "r²SCAN DFPT permittivity and Born charges with their ground state (32 atoms, 24 k-points, further k-points of its own for the field's response): 2.3 min on 16 vCPUs (AMD EPYC).", "phono3py and FourPhonon, phonon Boltzmann transport with three-phonon scattering and randomly sampled four-phonon processes, after a fit of force constants to given forces (32 atoms, 225 three-phonon q-points): 6.0 min on 16 vCPUs (Intel Xeon).", "Together these used 13 vCPU-hours."]}}